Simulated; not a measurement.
{"formula": "PbCrPaO6", "space_group": "P312", "property": "electric field gradients and quadrupole couplings", "method": {"name": "r²SCAN", "program": "dft", "known_error": "In our tests on 74 crystals, none a known magnet or with a U, 83 quadrupole couplings lay typically 10% from the measured ones, but small ones can be far off, and in four salts with nearly degenerate d orbitals Fe's Mössbauer splittings were mostly 1.6 to 3 times too large."}, "notes": ["The gradients are for atoms at rest. Vzz is the tensor's principal value of largest size. A coupling is the size of eQVzz/h, for the isotope's tabulated quadrupole moment Q (Stone, IAEA, INDC(NDS)-0833, 2021).", "Spin–orbit coupling is left out, which can move the gradients at and beside Pb and Pa. In our tests it moved some heavy elements' by next to nothing, and Bi's in Bi₂Se₃ by over half.", "We haven't compared a gradient at Pb with measurement, so the known error doesn't cover it.", "The gradients are those of the magnetic state, whose order, uneven filling of the orbitals or slight distortion can give a site a gradient or an asymmetry that the structure's symmetry forbids. Where it makes a site's atoms differ, the largest is given. An NQR line leaves out the hyperfine field of that order, which would split it.", "The remaining notes are on the crystal's structure and ground state.", "Few compounds of Pa have been made, so a missing competing phase is likelier than usual.", "r²SCAN can choose the wrong magnetic order, or give one to a crystal that really has none."], "caution": "The crystal's structure or ground state is in some doubt; see the notes after the results.", "values": {"sites": {"Pb": {"Vzz_1e21_V_per_m2": 11.1, "asymmetry": 0.01}, "Cr": {"Vzz_1e21_V_per_m2": -0.02, "asymmetry": 0.05, "isotope": "53Cr", "quadrupole_coupling_size_MHz": 0.071, "highest_NQR_line_MHz": 0.036}, "Pa": {"Vzz_1e21_V_per_m2": null}, "O": {"Vzz_1e21_V_per_m2": -6.83, "asymmetry": 0.68, "Vzz_axis": "at 86° to its shortest bond (to Cr)", "isotope": "17O", "quadrupole_coupling_size_MHz": 4.23, "highest_NQR_line_MHz": 1.18}}}, "structure": {"cell": {"a": 5.294, "c": 4.787}, "sites": [["Pb", "1a", 0, 0, 0], ["Cr", "1c", "1/3", "2/3", 0], ["Pa", "1f", "2/3", "1/3", 0.5], ["O", "6l", 0.0188, 0.3586, 0.2353]], "relaxed_in": "r²SCAN", "starting_structure": "a calculated one from the Alexandria database"}, "ground_state": {"method": "r²SCAN", "program": "dft", "energy_above_hull_meV_per_atom": 175, "magnetic_order": "antiferromagnetic"}, "notes_on_the_results": {"notes": ["In 10²¹ V/m², Vzz comes out as −16.2 (asymmetry 0.00) at Pa. That isn't given as a value, since the f shell may be partly filled, and this calculation can't be relied on for which of its orbitals are filled.", "By Löwdin's projections, O's p orbital along the axis of Vzz holds 1.75 electrons, and the two across it 1.58 each on average. These counts move charge from anions to cations, so they compare only between sites with like neighbours, and to about 0.03 electron. In our tests an imbalance of under 0.2 electron followed the gradient poorly.", "The remaining notes are on the crystal's structure and ground state.", "Without a U, the gap in r²SCAN of a compound with moments on an open d shell can be several times too narrow."]}, "run_times": {"this_property": ["r²SCAN single point with electric field gradients (18 atoms, 192 k-points, spin-polarised): 39 s on 16 vCPUs (Intel Xeon).", "r²SCAN single point (18 atoms, 192 k-points, spin-polarised): 46 s on 16 vCPUs (Intel Xeon).", "Together these used 23 vCPU-minutes."]}}